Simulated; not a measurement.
{"formula": "Ba2PtGe", "space_group": "Amm2", "property": "electric field gradients and quadrupole couplings", "method": {"name": "r²SCAN", "program": "dft", "known_error": "These runs use's own PAW data, which differ from the ground state's."}, "notes": ["The gradients are for atoms at rest. Vzz is the tensor's principal value of largest size. A coupling is the size of eQVzz/h, for the isotope's tabulated quadrupole moment Q (Stone, IAEA, INDC(NDS)-0833, 2021). A site's number counts its element's sites in the structure's order.", "Spin–orbit coupling is left out, which can move the gradients at and beside Pt. In our tests it moved some heavy elements' by next to nothing, and Bi's in Bi₂Se₃ by over half.", "We haven't compared a gradient at Pt with measurement, so the known error doesn't cover it."], "caution": "Some of these results are doubtful; see the notes after them.", "structure": {"cell": {"a": 4.64, "b": 5.045, "c": 10.918}, "sites": [["Ba", "2a", 0, 0, 0], ["Ba", "2b", 0.5, 0, 0.2962], ["Pt", "2a", 0, 0, 0.6957], ["Ge", "2b", 0.5, 0, 0.6082]], "relaxed_in": "r²SCAN", "starting_structure": "a calculated one from the Alexandria database"}, "values": {"sites": {"Ba1": {"Vzz_1e21_V_per_m2": -3.69, "asymmetry": 0.84, "isotope": "137Ba", "quadrupole_coupling_size_MHz": 21.0, "highest_NQR_line_MHz": 11.7}, "Ba2": {"Vzz_1e21_V_per_m2": 11.1, "asymmetry": 0.83, "isotope": "137Ba", "quadrupole_coupling_size_MHz": 63.3, "highest_NQR_line_MHz": 35.1}, "Pt": {"Vzz_1e21_V_per_m2": -41.3, "asymmetry": 0.01, "Vzz_axis": "along a"}, "Ge": {"Vzz_1e21_V_per_m2": 2.31, "asymmetry": 0.91, "isotope": "73Ge", "quadrupole_coupling_size_MHz": 10.9, "highest_NQR_line_MHz": 1.7}}}, "ground_state": {"method": "r²SCAN", "program": "dft", "energy_above_hull_meV_per_atom": 60, "magnetic_order": "none"}, "notes_on_the_results": {"notes": ["By Löwdin's projections in the DFT code, Pt's d orbitals hold 9.09 electrons, and dxy + dx²−y² − (dxz + dyz)/2 − dz² is +0.17, with z along the axis of Vzz. These counts move charge from anions to cations, so they compare only between sites with like neighbours, and to about 0.03 electron. A positive imbalance makes Vzz more positive, but uneven p orbitals, which aren't counted, often outweigh it.", "The gradient at Pt is what is left of large parts that cancel.", "At Ba1, Ba2 and Ge, a coarser mesh of k-points may change the gradient by up to a quarter, or by 0.04 × 10²¹ V/m² where it is small.", "Where the asymmetry is near 1, Vzz's sign and axis say little."]}, "run_times": {"this_property": ["r²SCAN single point with electric field gradients (4 atoms, 8,064 k-points): 88 s on 4 vCPUs (Intel Xeon).", "r²SCAN single point with electric field gradients on a coarser k-mesh as a check (4 atoms, 3,072 k-points): 1.7 min on 4 vCPUs (Intel Xeon).", "r²SCAN single point (4 atoms, 1,760 k-points): 72 s on 4 vCPUs (Intel Xeon).", "Together these used 18 vCPU-minutes."]}}